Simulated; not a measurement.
{"formula": "Ni5Ru", "space_group": "Pmmn", "property": "magnetic ground state among collinear orders", "method": {"name": "r²SCAN", "program": "dft", "known_error": "On metals of V to Ni other than oxides and halides in our tests, it told rightly whether a magnet has a net moment or is an antiferromagnet in 82 of 96, made strong magnets' net moments 14% too large on average, and gave moments to 13 of 22 that have no magnetic order. Its competing phases and elements may have used any of our builds. Put on one zero, their energies agreed within 0.13 meV per atom in nine of ten, but about one magnetic run in fifty ended in another state."}, "notes": ["The moments are spins alone, and a site's is that within a sphere whose radius is about 0.4 of its atom's shortest bond.", "A label such as Ni1 counts that element's sites, in the structure's order.", "Moments that are too large can reverse the polarisation's sign, as they do in iron.", "In our tests r²SCAN made most magnetic metals' net moments too large, a few by over half. A weak moment can be several times too large, and even a large one may not be real."], "caution": "Some of these results are doubtful; see the notes after them.", "structure": {"origin_choice": 2, "cell": {"a": 3.563, "b": 7.527, "c": 5.033}, "sites": [["Ni", "2a", 0.25, 0.25, 0.1258], ["Ni", "4e", 0.25, 0.5834, 0.6303], ["Ni", "4e", 0.25, 0.5842, 0.1202], ["Ru", "2a", 0.25, 0.25, 0.6254]], "relaxed_in": "r²SCAN", "starting_structure": "a calculated one from the Alexandria database"}, "values": {"magnetic_order": "ferromagnetic", "kind_of_order_is_decided_in_this_method": true, "net_moment_μB_per_formula_unit": 5.67, "magnetisation_T": 0.98, "site_moments_μB": {"Ni1": 0.92, "Ni2": 0.88, "Ni3": 0.87, "Ru": 1.55}, "spin_polarisation_at_fermi_level_percent": -54, "list_of_orders": [{"order": "parallel spins", "energy_meV_per_magnetic_atom": 0}, {"order": "spins opposed in none of the Ni2–Ni3 pairs at 2.47 Å, none of the Ni3–Ni3 pairs at 2.50 Å, none of the Ni1–Ni2 pairs at 2.50 Å and half of the Ni1–Ru pairs at 2.52 Å (0.4 to 0.8 μB on Ni and 1.0 μB on Ru)", "energy_meV_per_magnetic_atom": 54}, {"order": "spins opposed in none of the Ni2–Ni3 pairs at 2.47 Å, 2/3 of the Ni3–Ni3 pairs at 2.50 Å, none of the Ni1–Ni2 pairs at 2.50 Å and none of the Ni1–Ru pairs at 2.52 Å (0.4 to 0.7 μB on Ni and 1.2 μB on Ru)", "energy_meV_per_magnetic_atom": 58}, {"order": "spins opposed in all of the Ni2–Ni3 pairs at 2.47 Å, 2/3 of the Ni3–Ni3 pairs at 2.50 Å, none of the Ni1–Ni2 pairs at 2.50 Å and half of the Ni1–Ru pairs at 2.52 Å (0.4 to 0.7 μB on Ni and 1.1 μB on Ru)", "energy_meV_per_magnetic_atom": 68}]}, "ground_state": {"method": "r²SCAN", "program": "dft", "energy_above_hull_meV_per_atom": 60}, "notes_on_the_results": {"notes": ["By their coarse meshes of k-points, the list's energies can be several meV off.", "The polarisation is averaged over about 0.1 eV, and is negative since it favours the minority spin.", "This is the lowest state found from 40 collinear starts. The list's distances and energies, per Ni or Ru atom, are from rougher runs with fewer k-points, on the structure relaxed from parallel spins. With the two compared states relaxed and with the full k-points, the best other state lies 50 meV per Ni or Ru atom higher. The list leaves out further states, from +58 up.", "The ground state leaves out spin–orbit coupling, which is strong on Ru, and can change or remove the moments, and with them the order and any gap."]}}